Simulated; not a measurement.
{"molecule": "SePhCl", "what": "The cross section and rate for the ionisation of chloro(phenyl)selenium by electrons, with its polarisability, in the gas", "formula": "C6H5ClSe", "ligands": {"Ph": "phenyl"}, "about": "Each species is calculated as one molecule in vacuum, in its lowest form found. Molecules are chosen to fill series, and some have never been made.", "series": ["The ions of MPhCl, in the gas", "The ions of SeClX, in the gas", "The ions of SePhX, in the gas", "The ions of SePh₂₋ₙClₙ, in the gas"], "method": {"structure": "The lowest form found of the neutral, a singlet, from starts that the learned potential OrbMol-v2 proposed. It was relaxed in ωB97X-D3(BJ), in PySCF.", "cross_section": "The binary-encounter-Bethe (BEB) model of Kim and Rudd (Phys. Rev. A 50, 3954), a formula with no fitted constant, on the binding and kinetic energies of Hartree–Fock orbitals from PySCF 2.15.1. Those are in def2-TZVP. The level with the largest share (93%) of the orbital that ωB97X-D3(BJ)'s ion lacks is moved to ωB97M-V's vertical ionisation energy, as is any that lies above that, and the others keep Hartree–Fock's energies, which are often too deep. The rates depend strongly on those levels, so they're rougher than the peak. It's the total over all the ions that a collision gives, but leaves out excitation followed by autoionisation. Orbitals of like energies are listed together. Atoms beyond Ne have that basis uncontracted, and SBKJC core potentials, after Huo and Kim (Chem. Phys. Lett. 319, 576). Ionisation from those cores is left out.", "on_G₀W₀'s_levels": "The same sum, on ωB97X-D3(BJ)'s orbitals in that basis, with their binding energies from PySCF's G₀W₀ (density-fitted, by analytic continuation), and with no level moved. Each estimates a band of the photoelectron spectrum, without spin–orbit coupling, though beyond about 20 eV a real band often breaks up into satellites. Levels that DFT puts deeper than 40 eV only keep DFT's energies, and are marked so. A level's make-up is Löwdin's, in the free atoms' orbitals.", "dipole_and_polarisability": "ωB97M-V without its VV10 term, in PySCF, with all electrons in x2c-TZVPPall and diffuse functions. The polarisability is the electronic part alone, from the dipole in small static fields."}, "checks_against_measurements": ["On 13 measured peak cross sections of main-group molecules (etchants, CO2 and halides of Si, Ga, Ge and Sn), BEB on Hartree–Fock's levels is off by a mean of 1.54 Å² (20.6%), and it misses the limits that were set beforehand (20% in values, 50% in their differences, and 85% of those with the right sign). Its mean signed error is -9.8%, and its largest is 3.71 Å². Its differences between related molecules are 38% off, and 10 of the 11 that are clearly not zero have the right sign. On those 13, BEB on G₀W₀'s levels is off by 22.7%, and misses the limits too. On 7 more (alcohols, oxides of nitrogen and C2H2), which are too few to judge, the two are off by 12.5% and 20.6%, or 16.1% and 19.5% with a rough value for SiMe4.", "The rates, and the cross sections away from the peak, aren't checked.", "On 240 measured photoelectron bands up to 20 eV, of 50 small closed-shell molecules with no metal (matched in order), G₀W₀ is off by a mean of 0.24 eV (1.6%) and at most 1.0 eV, which passes the limit of 3% that was set beforehand. On 58 measured first bands of closed shells, many with heavy atoms, G₀W₀ is off by a mean of 0.15 eV (1.3%) and at most 0.5 eV, which passes the limit of 3% that was set beforehand. Radicals' aren't checked.", "On 16 measured polarisabilities (of hydrides, halides, three metallocenes and OsO4), ωB97M-V is off by a mean of 0.31 Å³ (3.6%), which passes the limit of 6% that was set beforehand, as do its trends. It had no case like this one, so this counts as unchecked."], "vertical_ionisation_energy_eV": {"ωB97M-V": 8.65, "PBE0-D3(BJ)": 8.5, "r²SCAN-D4": 8.39, "B2GP-PLYP-D3(BJ)": 8.59, "CCSD(T)": 8.7}, "Hartree–Fock_orbitals_[binding_eV,kinetic_eV,electrons]": [[9.3, 20.5, 2, "moved to the ionisation energy"], [9.7, 28.1, 4], [11.6, 27.0, 2], [13.2, 22.3, 4], [13.8, 29.8, 2], [14.0, 36.9, 2], [14.7, 22.3, 2], [15.7, 30.6, 2], [16.5, 32.1, 2], [17.5, 33.3, 2], [17.6, 39.1, 2], [19.3, 26.6, 2], [22.0, 34.6, 2], [23.0, 38.8, 2], [24.6, 24.3, 2], [28.1, 42.3, 2], [28.2, 37.7, 2], [30.1, 15.8, 2], [31.9, 37.8, 2], [306.4, 435.9, 12]], "BEB_cross_section_Å²": {"10 eV": 0.422, "12 eV": 1.57, "15 eV": 3.73, "20 eV": 7.91, "30 eV": 13.8, "50 eV": 18.6, "70 eV": 19.4, "100 eV": 18.6, "200 eV": 14.5, "500 eV": 8.35, "1000 eV": 5.03}, "its_peak": {"eV": 70, "Å²": 19.4}, "BEB_rate_coefficient_for_Maxwellian_electrons_m³_per_s": {"kT = 2 eV": {"value": 7.7e-16, "with_the_methods'_highest_and_lowest_ionisation_energies": [7.6e-16, 8.4e-16]}, "kT = 3 eV": {"value": 5.3e-15, "with_the_methods'_highest_and_lowest_ionisation_energies": [5.3e-15, 5.6e-15]}, "kT = 5 eV": {"value": 3e-14, "with_the_methods'_highest_and_lowest_ionisation_energies": [3e-14, 3.1e-14]}, "kT = 10 eV": {"value": 1.4e-13, "with_the_methods'_highest_and_lowest_ionisation_energies": [1.4e-13, 1.5e-13]}}, "on_G₀W₀'s_levels": {"G₀W₀_levels_[binding_eV,kinetic_eV,electrons,make-up]": [[8.8, 21.0, 2, "76% Se 4p, 21% Cl 3p"], [9.7, 30.3, 4, "94% C 2p"], [10.9, 27.8, 2, "58% Cl 3p"], [12.1, 22.1, 2, "76% Cl 3p"], [12.5, 28.4, 2, "37% C 2p, 34% Cl 3p"], [12.8, 37.0, 2, "66% C 2p, 29% H 1s"], [12.9, 26.7, 2, "41% C 2p, 29% Cl 3p"], [13.5, 24.2, 2, "73% C 2p"], [14.3, 29.4, 2, "51% C 2p"], [15.0, 33.0, 2, "72% C 2p, 25% H 1s"], [15.6, 39.2, 2, "94% C 2p"], [15.9, 34.3, 2, "39% C 2p, 35% H 1s"], [17.5, 26.7, 2, "56% C 2p, 25% H 1s"], [19.4, 36.8, 2, "48% C 2p, 24% C 2s"], [20.1, 39.4, 2, "52% C 2p, 30% C 2s"], [21.5, 24.9, 2, "36% Se 4s, 24% C 2p"], [24.0, 37.0, 2, "48% C 2s, 22% C 2p"], [24.0, 43.2, 2, "60% C 2s, 27% C 2p"], [25.7, 17.1, 2, "55% Cl 3s"], [26.9, 36.5, 2, "67% C 2s"], [280.3, 435.4, 12, "99% C 1s", "DFT's"]], "BEB_cross_section_Å²": {"10 eV": 0.377, "12 eV": 1.57, "15 eV": 4.27, "20 eV": 9.11, "30 eV": 15.8, "50 eV": 20.9, "70 eV": 21.6, "100 eV": 20.6, "200 eV": 15.9, "500 eV": 9.14, "1000 eV": 5.49}, "its_peak": {"eV": 68, "Å²": 21.6}, "BEB_rate_coefficient_for_Maxwellian_electrons_m³_per_s": {"kT = 2 eV": 8.2e-16, "kT = 3 eV": 5.9e-15, "kT = 5 eV": 3.4e-14, "kT = 10 eV": 1.6e-13}, "agreement": "Its first level, at 8.78 eV, is 1% above ωB97M-V's vertical ionisation energy. Its peak is 12% above that on Hartree–Fock's levels, and its rate at kT = 3 eV is 10% above theirs."}, "in_ωB97M-V": {"dipole_moment_D": 2.85, "mean_polarisability_Å³": 16.9}, "atoms_in_ωB97X-D3(BJ)_Å": "Se 0.000 0.000 0.000; C 0.487 1.042 2.625; C 0.598 0.964 4.014; C 0.352 -0.246 4.667; C -0.006 -1.381 3.936; C -0.120 -1.309 2.547; C 0.126 -0.096 1.894; H 0.673 1.983 2.102; H 0.876 1.852 4.588; H 0.439 -0.305 5.755; H -0.199 -2.327 4.449; H -0.405 -2.188 1.964; Cl -2.090 0.561 -0.147", "run_times": ["ωB97X-D3(BJ) relaxations of a neutral species, with its vibrations, and its single points in four functionals and with spin–orbit coupling, and its ions at that structure, its Hartree–Fock orbitals and its dipole in small fields, in PySCF (13 atoms): 608 s on 8 vCPUs (AMD EPYC).", "ωB97X-D3(BJ) single points of a neutral and its cation, with the neutral's Hartree–Fock orbitals and G0W0 levels, in PySCF (13 atoms): 143 s on 8 vCPUs (Intel Xeon)."]}